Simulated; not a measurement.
{"formula": "Rb3EuF7", "space_group": "Cm", "property": "band gap", "method": {"name": "HSE06, without phonons or spin–orbit coupling", "program": "dft", "known_error": "We have no test on trivalent europium, whose empty 4f level may set the gap, and in our tests on three chalcogenides of divalent europium, whose gaps start from 4f levels, HSE06 was 1 to 1.5 eV narrower than the measured gap."}, "notes": ["The least direct gap is taken within one spin.", "HSE06's band edges were sought on its k-mesh, at points where the ground state's bands lie at or near their edges, and where its own levels pointed to a narrower gap. So a place that symmetry doesn't fix is usually taken from those bands, and is only rough.", "HSE06 with spin–orbit coupling isn't set up here for magnets.", "Spin–orbit coupling, which is left out, splits a partly filled f shell, and may change this gap markedly.", "Coordinates of k are in the reciprocal axes of the conventional cell.", "The remaining notes are on the crystal's structure and ground state.", "r²SCAN puts Eu's filled 4f levels too high, which narrows the gap of a compound of divalent Eu or closes it, and its volume can be 5% too small. It also binds trivalent Eu too weakly, by about 0.6 eV for each Eu atom beyond its usual error, in our test against measurement.", "r²SCAN can choose the wrong magnetic order, or give one to a crystal that really has none."], "caution": "The crystal's structure or ground state is in some doubt; see the notes after the results.", "structure": {"cell": {"a": 9.049, "b": 8.501, "c": 7.362, "beta": 125.25}, "sites": [["Rb", "2a", 0, 0, 0], ["Rb", "4b", -0.0027, 0.2645, 0.5146], ["Eu", "2a", 0.4564, 0, -0.0174], ["F", "2a", 0.1486, 0, 0.7643], ["F", "2a", 0.3663, 0, 0.2088], ["F", "2a", 0.637, 0, 0.872], ["F", "4b", 0.1201, 0.3175, 0.2262], ["F", "4b", 0.3657, 0.2093, 0.7708]], "relaxed_in": "r²SCAN", "starting_structure": "a guess, made by putting other elements into a known structure and scaling its cell"}, "values": {"band_gap_eV": 1.04, "gap_type": "indirect", "valence_top_at": "zone-boundary point k = (0, 0, 0.5)", "conduction_bottom_at": "near k = (0, 0.75, 0)", "least_direct_gap_eV": 1.07, "least_direct_gap_at": "near k = (0, 0.5, 0)", "band_gap_with_spin_orbit_eV": null}, "ground_state": {"method": "r²SCAN", "program": "dft", "energy_above_hull_meV_per_atom": 19, "band_gap_eV": 0.3, "magnetic_order": "ferromagnetic", "kind_of_order_is_decided_in_this_method": false}, "notes_on_the_results": {"notes": ["Both edges belong to the majority spin.", "The remaining notes are on the crystal's structure and ground state.", "The crystal's relaxation moved far from the starting structure.", "Its Eu has a moment of about 6 μB, which marks it as trivalent, or nearly so. The real trivalent ion has no moment in its ground state, since its orbital moment, which is left out here, cancels its spin. r²SCAN also puts its one empty majority-spin 4f level at or just above the Fermi level, which closes any real gap or makes it far too narrow.", "The magnetic order is undecided, since the lowest states are too close to rank with confidence."]}, "run_times": {"this_property": ["HSE06 single point with band energies (11 atoms, 32 k-points, bands at 4 k-points, spin-polarised): 78 s on 16 vCPUs (Intel Xeon)."]}}